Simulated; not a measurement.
{"formula": "Rb2LiGaAs2", "space_group": "Ibam", "property": "orbital make-up of the electronic states", "method": {"name": "r²SCAN+rVV10, with Löwdin's projections of the states", "program": "our DFT code", "known_error": "In our tests on 61 crystals, our DFT code and VASP agreed within 0.05 eV on a centre and 1 point on a share nine times in ten, but another choice of orbitals often changes a share by 10 to 60% of itself, and typically moves a centre by 0.1 eV, or by 0.3 for an early metal's d and 0.7 for a metal's p."}, "notes": ["Our DFT code projects the states on free atoms' orbitals, made orthogonal by Löwdin's method, and our own script averages over energy, so counts and shares are approximate.", "A shell's centre is the mean energy of the middle 80% of its filled states, over all its element's atoms, and its marks are the means around their 10% and 90% points. Its count includes its share of the bonds, so a formally empty shell has one too.", "Energies are from the valence-band top, and states are counted down to −17 eV. A shell may have gaps between its marks, so its centre is a mean and needn't be a level. Weight in a distant band can pull a mark far out, and the centre too.", "The shares of the highest filled and the lowest empty state are means over any states that are degenerate with them. Those within 0.3 eV can differ, since a flatter band nearby can outweigh that state.", "The rest of the states lies in shells that aren't named, such as most elements' outer s, or in no orbital, as between the atoms. Most metals' empty p shells aren't projected on, so their neighbours' counts and shares take in part of that weight.", "These states are calculated without spin–orbit coupling, which would split Rb 4p.", "The remaining notes are on the crystal's structure and ground state.", "The gap in r²SCAN+rVV10 is typically 20 to 30% too narrow, by our tests."], "values": {"filled_shells": {"Rb 4p": {"electrons_per_atom": 6.0, "centre_eV": -12.03, "lower_mark_eV": -12.3, "upper_mark_eV": -11.7}, "Ga 4s": {"electrons_per_atom": 1.1, "centre_eV": -6.41, "lower_mark_eV": -11.3, "upper_mark_eV": -4.7}, "Ga 4p": {"electrons_per_atom": 1.9, "centre_eV": null, "lower_mark_eV": null, "upper_mark_eV": -1.4}, "As 4s": {"electrons_per_atom": 1.6, "centre_eV": -9.7, "lower_mark_eV": -11.4, "upper_mark_eV": -5.9}, "As 4p": {"electrons_per_atom": 4.3, "centre_eV": -1.6, "lower_mark_eV": -4.3, "upper_mark_eV": -0.4}}, "shares_within_0.3_eV_of_the_valence_band_top_percent": {"As 4p": 93, "Ga 4p": 1, "the rest": 6}, "shares_within_0.3_eV_of_the_conduction_band_bottom_percent": {"Ga 4s": 31, "As 4p": 27, "Ga 4p": 3, "As 4s": 2, "the rest": 36}, "shares_of_the_highest_filled_state_percent": {"As 4p": 96, "the rest": 4}, "shares_of_the_lowest_empty_state_percent": {"Ga 4s": 33, "As 4p": 27, "As 4s": 2, "Ga 4p": 1, "the rest": 37}}, "structure": {"cell": {"a": 6.392, "b": 15.546, "c": 6.399}, "sites": [["Rb", "8j", 0.232, 0.1723, 0], ["Li", "4a", 0, 0, 0.25], ["Ga", "4b", 0.5, 0, 0.25], ["As", "8j", 0.2234, 0.4129, 0]], "relaxed_in": "r²SCAN+rVV10", "starting_structure": "a calculated one, made by putting other elements into a structure from the Materials Project or the Crystallography Open Database and relaxing it with the learned potential PET-OMat"}, "ground_state": {"method": "r²SCAN+rVV10", "program": "our DFT code", "energy_above_hull_meV_per_atom": 0, "magnetic_order": "none"}, "notes_on_the_results": {"notes": ["Part of Ga 4p lies far down, among the s bands, which pull its lower mark down to −10.7 eV, and can pull its centre too, which comes out at −4.53 eV, so neither is given as a value.", "The highest energy at which Rb 4p holds most of the states is −11.79 eV, and the next band begins 0.60 eV above that."]}, "run_times": {"this_property": ["Our DFT code, r²SCAN+rVV10 single point with density of states (12 atoms, 5×5×5 k-mesh, 10×10×10 k-mesh for the density of states): 41 s on 16 vCPUs (Intel Xeon)."]}}